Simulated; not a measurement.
{"formula": "LiInGaI3", "space_group": "P2_1/m", "property": "electric field gradients and quadrupole couplings", "method": {"name": "r²SCAN+rVV10", "program": "dft", "known_error": "In our tests on 74 crystals, 83 quadrupole couplings of various elements lay typically 10% from the measured ones, and within 25% four times in five, though small ones can be far off."}, "notes": ["The gradients are for atoms at rest. Vzz is the tensor's principal value of largest size. A coupling is the size of eQVzz/h, for the isotope's tabulated quadrupole moment Q (Stone, IAEA, INDC(NDS)-0833, 2021). A site's number counts its element's sites in the structure's order.", "Spin–orbit coupling is left out, which can move the gradients at and beside In and I. In our tests it moved some heavy elements' by next to nothing, and Bi's in Bi₂Se₃ by over half.", "The remaining notes are on the crystal's structure and ground state.", "The gap of a halide in r²SCAN+rVV10 is typically 25 to 35% too narrow, by our tests."], "caution": "Some of these results are doubtful; see the notes after them.", "values": {"sites": {"Li": {"Vzz_1e21_V_per_m2": -0.017, "asymmetry": 0.9, "isotope": "7Li", "quadrupole_coupling_size_MHz": 0.016, "highest_NQR_line_MHz": 0.009}, "In": {"Vzz_1e21_V_per_m2": 3.27, "asymmetry": 0.11, "isotope": "115In", "quadrupole_coupling_size_MHz": 61.1, "highest_NQR_line_MHz": 10.2}, "Ga": {"Vzz_1e21_V_per_m2": 0.31, "asymmetry": 0.2, "isotope": "69Ga", "quadrupole_coupling_size_MHz": 1.27, "highest_NQR_line_MHz": 0.641}, "I1": {"Vzz_1e21_V_per_m2": 2.19, "asymmetry": 0.29, "Vzz_axis": "at 54° to its shortest bond (to Li)", "isotope": "127I", "quadrupole_coupling_size_MHz": 36.5, "highest_NQR_line_MHz": 10.8}, "I2": {"Vzz_1e21_V_per_m2": -8.64, "asymmetry": 0.01, "Vzz_axis": "at 21° to its shortest bond (to Ga)", "isotope": "127I", "quadrupole_coupling_size_MHz": 144, "highest_NQR_line_MHz": 43.1}, "I3": {"Vzz_1e21_V_per_m2": -4.39, "asymmetry": 0.65, "Vzz_axis": "at 60° to its shortest bond (to Li)", "isotope": "127I", "quadrupole_coupling_size_MHz": 73.0, "highest_NQR_line_MHz": 20.5}}}, "structure": {"cell": {"a": 9.294, "b": 4.667, "c": 10.202, "beta": 102.98}, "sites": [["Li", "2e", 0.0941, 0.25, 0.1045], ["In", "2e", 0.1865, 0.25, 0.7207], ["Ga", "2e", 0.6577, 0.25, 0.6357], ["I", "2e", 0.1016, 0.25, 0.3752], ["I", "2e", 0.5694, 0.25, 0.3212], ["I", "2e", 0.7944, 0.25, 0.9789]], "relaxed_in": "r²SCAN+rVV10", "starting_structure": "a calculated one from the Alexandria database"}, "ground_state": {"method": "r²SCAN+rVV10", "program": "dft", "energy_above_hull_meV_per_atom": 88, "magnetic_order": "none"}, "notes_on_the_results": {"notes": ["By Löwdin's projections, I1's p orbital along the axis of Vzz holds 1.75 electrons, and the two across it 1.76 each on average; I2's p orbital along the axis of Vzz holds 1.78 electrons, and the two across it 1.69 each on average; I3's p orbital along the axis of Vzz holds 1.89 electrons, and the two across it 1.82 each on average. These counts move charge from anions to cations, so they compare only between sites with like neighbours, and to about 0.03 electron. In our tests an imbalance of under 0.2 electron followed the gradient poorly.", "Where the asymmetry is near 1, Vzz's sign and axis say little."]}, "run_times": {"this_property": ["r²SCAN+rVV10 single point with electric field gradients (12 atoms, 90 k-points): 14 s on 16 vCPUs (Intel Xeon).", "r²SCAN+rVV10 single point (12 atoms, 90 k-points): 23 s on 16 vCPUs (Intel Xeon).", "Together these used 9.9 vCPU-minutes."]}}